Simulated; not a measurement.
{"formula": "CuAlO2", "space_group": "R-3m", "property": "surface energy and band edges", "of": {"face": "(1 1 -2 0)", "termination": "CuAlO2, with CuAlO2 at 1.42 Å beneath it as cut"}, "method": {"name": "r²SCAN on a slab, with HSE06 for the band edges that are marked so", "program": "dft", "known_error": "In our tests on ten faces, ionisation energies were on average 0.4 eV off in HSE06 and 0.8 in r²SCAN, and up to 1.1 and 1.7 too low (MgO), and seven faces' affinities 0.3 and 0.4 eV off on average, and up to 0.9 and 1.2; the surface energy is untested."}, "notes": ["The band edges are the crystal's own, and leave out the face's states in the gap.", "The cut breaks 14.4 Al–O (1.90 Å) and 14.4 Cu–Cu (2.84 Å) bonds per nm², for the two new faces together.", "The Cu–Cu pairs were taken for bonds by their distances alone. Here those atoms are at most weakly bonded to each other, so those pairs are better read as contacts.", "The slab is bare and stoichiometric. A learned potential (PET-OMat) chose its cut and starting positions, from which r²SCAN relaxed it, with its middle held. A reconstruction may have been missed.", "The remaining notes are on the crystal's structure and ground state.", "r²SCAN puts Cu's and Ag's filled d levels too high, so such a compound's gap is typically 0.8 to 1.5 eV too narrow, and can close."], "structure": {"cell": {"a": 2.845, "c": 16.943}, "sites": [["Cu", "3a", 0, 0, 0], ["Al", "3b", 0, 0, 0.5], ["O", "6c", 0, 0, 0.1098]], "relaxed_in": "r²SCAN", "starting_structure": "a calculated one from the Materials Project", "slab": {"atoms": 48, "thickness_A": 17.1, "surface_cell": {"a": 4.93, "b": 5.88, "gamma": 73.8}}}, "values": {"surface_energy_J_per_m2": 1.55, "ionisation_energy_eV": 4.65, "electron_affinity_eV": 2.41, "ionisation_energy_hse06_eV": 5.35, "electron_affinity_hse06_eV": 1.86, "gap_at_face_eV": 1.99, "empty_surface_states_below_conduction_bottom_eV": 0.26, "tensile_surface_stress_averaged_over_directions_N_per_m": 1.0, "outer_atoms_move_out_from_slab_middle_A": {"Cu": -0.03, "O": 0.04, "Al": -0.22}}, "ground_state": {"method": "r²SCAN", "program": "dft", "energy_above_hull_meV_per_atom": 0, "magnetic_order": "none"}, "run_times": {"this_property": ["The learned potential PET-OMat, first guess at the structure, which DFT may not use (4 atoms): 8 s on 4 vCPUs (AMD EPYC).", "The learned potential PET-OMat, screening and relaxations of candidate slabs, 3 runs (at most 128 atoms): from 31 s (1 face) to 3.2 min (12 faces) on 16 vCPUs, summing to 4.4 min.", "r²SCAN relaxation in a fixed cell, 6 runs (cell with vacuum): from 25 s (28 atoms, 12 k-points, 4 steps) to 1.8 min (44 atoms, 24 k-points, 4 steps) on 16 vCPUs, summing to 5.8 min.", "r²SCAN single point, 8 runs: from 4 s (4 atoms, 352 k-points) to 35 s (28 atoms, 32 k-points, cell with vacuum) on 4 vCPUs (AMD EPYC), summing to 2.2 min.", "r²SCAN single point, 4 runs (cell with vacuum): from 21 s (28 atoms, 40 k-points) to 49 s (40 atoms, 32 k-points) on 16 vCPUs, summing to 2.5 min.", "r²SCAN single point with band energies, 3 runs (cell with vacuum): from 66 s (40 atoms, 32 k-points, bands at 43 k-points) to 1.8 min (44 atoms, 40 k-points, bands at 34 k-points) on 16 vCPUs (Intel Xeon), summing to 4.4 min.", "r²SCAN single point with band energies (4 atoms, 256 k-points, bands at 1 k-point): 3 s on 4 vCPUs (AMD EPYC).", "HSE06 single point with band energies (4 atoms, 256 k-points, bands at 5 k-points): 17 s on 16 vCPUs (Intel Xeon).", "HSE06 single point, 3 runs (cell with vacuum): from 2.1 min (28 atoms, 15 k-points) to 2.5 min (32 atoms, 9 k-points) on 16 vCPUs, summing to 6.9 min.", "Together these used 6.6 vCPU-hours.", "These runs were for 3 cuts of its faces together."]}}